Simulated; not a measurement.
{"material": "amorphous Ta₆₆Nb₁₈Zr₁₁La₅ oxide", "nominal_atomic_percent": {"La": 1.47, "Nb": 5.3, "O": 70.54, "Ta": 19.44, "Zr": 3.24}, "how_its_cells_were_made": "The learned potential PET-MAD-S 1.6 cooled 6 melts of about 99 atoms (starting temperature 4000 to 4400 K) at 87 to 97 K/ps, with its pressure corrected to DFT's, to 45% of their starting temperature, and then to 300 K in a few ps. VASP, in r²SCAN+rVV10 without spin, then relaxed each glass's atoms and volume at 0 K. Springs kept the hot anions from pairing. So fast a quench leaves more disorder than a real glass has, and the composition may really crystallise or unmix.", "cell": "Number 6 of 6. One cell's values scatter about the glass's.", "atoms_in_the_cell": {"La": 2, "Nb": 5, "O": 69, "Ta": 19, "Zr": 3}, "structure": {"method": "A learned potential's quench, last relaxed in r²SCAN+rVV10 by our DFT code.", "cubic_cell_side_angstrom": 10.677, "positions_angstrom": {"La": [[0.21, 2.82, 8.27], [9.59, 7.33, 10.62]], "Nb": [[3.14, 2.62, 5.09], [7.27, 3.44, 9.19], [2.7, 8.28, 5.82], [5.47, 9.75, 1.25], [8.39, 0.41, 5.49]], "O": [[2.94, 4.37, 1.66], [10.65, 2.96, 3.01], [7.19, 10.62, 1.37], [4.91, 10.49, 10.24], [3.63, 1.78, 8.36], [1.49, 2.77, 6.02], [1.31, 9.59, 6.44], [6.13, 9.75, 7.78], [7.22, 6.21, 3.15], [6.88, 7.76, 5.84], [8.48, 1.78, 4.23], [4.27, 7.9, 6.8], [5.85, 2.35, 8.09], [8.73, 1.77, 1.4], [5.34, 0.28, 2.87], [6.06, 2.64, 4.1], [9.59, 0.64, 8.97], [1.77, 6.31, 2.56], [10.07, 1.08, 6.36], [2.58, 9.29, 10.24], [7.46, 4.98, 5.68], [4.26, 3.44, 6.34], [6.29, 8.29, 2.56], [3.37, 9.61, 4.6], [4.06, 6.75, 1.65], [6.91, 0.92, 6.34], [10.22, 0.19, 3.94], [9.91, 5.53, 1.94], [3.71, 9.38, 1.92], [7.38, 1.63, 9.83], [8.15, 4.06, 0.05], [3.04, 6.98, 4.56], [1.29, 0.58, 8.7], [3.69, 10.12, 8.0], [3.8, 5.52, 7.55], [0.39, 5.62, 4.87], [2.75, 4.22, 4.21], [5.48, 8.1, 0.19], [9.2, 8.13, 2.77], [9.8, 3.58, 5.63], [2.32, 4.02, 8.76], [1.64, 10.61, 2.2], [6.19, 7.27, 8.36], [0.19, 5.19, 7.63], [5.09, 5.55, 4.69], [7.67, 9.82, 4.25], [5.33, 4.8, 2.36], [1.88, 1.16, 4.36], [1.09, 6.34, 10.11], [9.13, 6.88, 4.86], [0.61, 8.09, 1.36], [0.77, 8.4, 3.93], [9.8, 10.07, 0.91], [8.7, 6.77, 7.59], [7.4, 6.44, 0.36], [6.06, 4.72, 8.17], [8.04, 9.16, 9.57], [3.66, 2.13, 3.05], [8.93, 9.53, 6.79], [0.01, 3.27, 0.01], [1.71, 7.14, 7.04], [3.05, 1.65, 0.38], [8.64, 3.61, 8.05], [3.35, 7.0, 9.47], [4.72, 3.76, 10.2], [7.87, 3.69, 2.72], [5.93, 2.4, 1.39], [4.29, 0.99, 5.67], [10.62, 8.63, 8.79]], "Ta": [[6.06, 6.6, 1.55], [7.68, 7.92, 4.04], [5.14, 0.73, 7.29], [8.52, 0.25, 10.44], [0.09, 9.68, 2.56], [9.59, 5.34, 6.16], [0.03, 10.05, 7.71], [6.64, 4.41, 4.02], [3.32, 0.15, 3.22], [9.59, 3.63, 1.4], [4.27, 3.7, 8.3], [4.07, 3.03, 1.21], [7.1, 1.68, 2.59], [0.03, 6.7, 3.36], [7.69, 8.33, 7.77], [3.48, 5.62, 3.24], [0.09, 2.05, 4.63], [2.92, 0.36, 9.62], [1.98, 5.92, 8.43]], "Zr": [[4.66, 8.54, 8.93], [5.61, 6.11, 6.66], [2.4, 7.5, 0.64]]}}, "density": {"method": "The volume that VASP's r²SCAN+rVV10 gave after the learned potential's quench.", "known_error": "It was 4% from the measured density (root mean square) in 45 oxide glasses and dense films.", "g_per_cm3": 7.58}, "thermal_conductivity": {"method": "Calculated by the harmonic theory of Allen and Feldman, in r²SCAN+rVV10 without spin, by our plane-wave PAW DFT code. That relaxed the cell's atoms again at its volume, to 0.003 eV/Å, and found its force constants by perturbation theory, at 500 eV and Γ. They were interpolated to 4×4×4 wavevectors, with the long-ranged forces of the Born charges. A mode's diffusivity sums its couplings to the others by the heat flux, and we gave that sum's delta function a Gaussian's standard deviation of 1.2 meV, which is four spacings of the lower half of the modes. The modes have Bose–Einstein statistics, and the structure is frozen at every temperature. Anharmonicity, the long free paths of sound waves, any electrons' heat and a film's interfaces are left out.", "known_error": "It usually reads low, and it failed its check on films. For about 55 bulk oxide glasses at room temperature, it gave a median 0.8 of the measured value, and 0.65 to 1.1 for eight in ten. About a quarter of those were measured as diffusivities, which we multiplied by our own heat capacities. For 19 oxide and nitride films the median was 0.8 too, but that range was 0.5 to 1.6, and it predicted the changes between one laboratory's films no better than assuming none. In–Zn and In–Ga–Zn oxides read 0.45 to 0.75, and no oxide of Hf or Zr could be checked. Other temperatures are nearly unchecked, and the cold values can be much lower still, as Si₃N₄'s was at 100 K.", "at_300_k_w_per_m_k": 0.831, "along_x_y_and_z_at_300_k_w_per_m_k": [0.809, 0.859, 0.826], "by_temperature_w_per_m_k": {"100 K": 0.403, "150 K": 0.561, "200 K": 0.679, "250 K": 0.767, "300 K": 0.831, "400 K": 0.915, "500 K": 0.963, "600 K": 0.993}}, "dielectric_response": {"method": "Perturbation theory in r²SCAN+rVV10 by our DFT code, on a shifted 2×2×2 mesh, with the ions' part from the harmonic modes at Γ. One soft mode can dominate that part in a cell.", "known_error": "These weren't themselves checked against measurements. In 356 oxide cells both constants were a median 2% above those of a method in VASP, whose static constant erred by about 25% against measured oxides. That one was 1.6 to 1.8 times too high for five of nine films with much La or Zr, and only 0.4 to 0.6 of the four highest measured constants, those of Nb₂O₅, SrTa₂O₆, LaLuO₃ and a bismuth borate.", "electronic_dielectric_constant": 4.95, "static_dielectric_constant": 27.1, "mean_born_charges_e": {"La": 4.74, "Nb": 6.27, "O": -2.59, "Ta": 6.39, "Zr": 5.48}}, "run_times": ["r²SCAN+rVV10 relaxation, perturbation theory with a field and Allen–Feldman sums in our DFT code (98 atoms): 518 s on 16 vCPUs (AMD EPYC)."]}